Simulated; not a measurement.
{"formula": "BaTiO3", "space_group": "P4mm", "property": "point defect", "of": {"defect": "interstitial H"}, "method": {"name": "DD-RSH-CAM supercell at one k-point, with the atoms relaxed from where r²SCAN left them after a search in PBEsol, and corrected for its size, with r²SCAN's changes of energy in a larger supercell of 130 atoms", "program": "Our DFT code for the hybrid's energies, with VASP 6.6.1 for the search and the defect's orbitals, our DFT code for the band gap and the permittivities, and pydefect 0.10.1 for the correction", "known_error": "Hydrogen's levels were 0.13 eV from measured ones on average in eight semiconductors, though in wide gaps it came out deep where a shallow state is also seen; those tests had no larger supercell and no relaxation in the hybrid. Those checks against measurement, and any on this hybrid's levels in the notes, took its energies from VASP, and weren't repeated with our DFT code's, which are used here."}, "notes": ["Charges from +1 to −1 were calculated, in a supercell of 60 atoms whose images lie 9.8 Å apart. There, at one mean-value k-point, away from Γ, VASP relaxed 16 defect structures with PBEsol, and then, with r²SCAN, the best at each charge that the defect held. A relaxation stops, often at its first step in the second functional, once it is predicted to gain under 4 meV more in the first or 8 meV in the second, and that gain is counted. One that runs out of steps may have up to 50 meV left. The size correction (after Kumagai and Oba) uses a static permittivity taken as 21 to over 200 by axis. In our DFT code's perturbation theory with r²SCAN a polar vibration is imaginary, at 129i cm⁻¹, so the crystal has no static permittivity of its own, and that vibration is taken as real and very soft.", "Only its likeliest places were calculated, so a lower one may have been missed. Only the nearest neighbours are listed, so longer bonds may be left out.", "The remaining notes are on the crystal's structure and ground state.", "The gap in r²SCAN is typically 20 to 30% too narrow, by our tests."], "caution": "Some of these results are doubtful; see the notes after them.", "structure": {"cell": {"a": 3.972, "c": 4.113}, "sites": [["Ba", "1a", 0, 0, 0], ["Ti", "1b", 0.5, 0.5, 0.4819], ["O", "1b", 0.5, 0.5, 0.0391], ["O", "2c", 0.5, 0, 0.5222]], "relaxed_in": "r²SCAN", "starting_structure": "a measured one from the Crystallography Open Database"}, "values": {"host_band_gap_eV": 4.37, "stable_charges": [1, 0], "transition_levels": [{"charges": "+1/0", "above_valence_band_eV": 3.75, "below_conduction_band_eV": 0.62}], "capture_of_a_carrier": {"charge_before": 0, "captures": "hole", "zero_phonon_line_eV": 3.75, "relaxation_energy_eV": 0.96, "mean_phonon_energy_meV": null, "huang_rhys_factor": null, "classical_barrier_to_nonradiative_capture_eV": null, "emission_peak_if_radiative_eV": 2.79, "emission_width_at_300_K_eV": 0.69}}, "ground_state": {"method": "r²SCAN", "program": "our DFT code", "energy_above_hull_meV_per_atom": 0, "magnetic_order": "none"}, "notes_on_the_results": {"notes": ["By its imaginary polar vibration the perfect crystal would distort at 0 K, and these numbers are for the undistorted form.", "VASP then relaxed the perfect cell and three of the defect's structures in DD-RSH-CAM, on the same lattice. The perfect cell's atoms moved by up to 0.04 Å, which gained 0.24 eV, and the defect's structures were given the same moves beforehand. The valence-band top is the perfect cell's highest level, moved by r²SCAN's step from its k-point to the true top. The gap of 4.37 eV is DD-RSH-CAM's by our DFT code on r²SCAN's structure, plus the 0.09 eV by which relaxing widened it at the cell's k-point. DD-RSH-CAM's share of exact exchange falls from 100% at short range to 18% at long range, which is the inverse of the crystal's electronic permittivity, and is half way between at 0.3 Å. Where a band edge is made of d levels whose shell isn't full, DD-RSH-CAM's gap can be far too wide: by 1 to 3 eV in the monoxides from MnO to NiO (Liu et al., 2020, J. Phys.: Condens. Matter 32, 015502). In our tests it is 0.7 eV too wide in TiO₂, whose shell is empty, and in LiCoO₂, whose cobalt has no moment, it is 6.5 eV where HSE06 gives 4.2. Our DFT code then relaxed each of VASP's DD-RSH-CAM supercells further, with its own PAW files, starting from VASP's spins, and sought no other spin. The hybrid's structures, energies and forces, the potentials for its size corrections and the perfect cell's moves, gain and levels are all our DFT code's. VASP's runs give only the shapes and heights of the defect's orbitals, which decide whether a state counts, and the atoms' shares of the spin.", "With r²SCAN, VASP also relaxed the states that are stable or nearly so in a larger supercell, of 130 atoms whose images lie 12.6 Å apart, and corrected them likewise. That changed their energies by −0.04 eV at +1. DD-RSH-CAM wasn't run in that cell, and its energies at those charges are given the same changes.", "As the Fermi level rises through the gap, the defect's charge goes from +1 to 0. (+1/0) lies 3.75 eV above the valence-band top and 0.62 eV below the conduction-band bottom. No negative state was found to be stable in the gap.", "Counting from the valence-band top, the study from r²SCAN's energies, in HSE06's gap of 3.3 eV, has (+1/0) shallow, under 0.01 eV from the conduction-band bottom by a hydrogen-like model.", "At a charge of +1, it has 1 O at 0.95 Å. At a charge of 0, with one unpaired electron and 94% of the atoms' spin on one Ti, it has 1 O at 0.95 Å.", "At a charge of 0 the defect can capture a hole from the valence-band top, which frees 3.75 eV. The atoms then move, and give 0.96 eV to phonons, so the emission peaks at 2.79 eV. Of that relaxation, 0.11 eV is the correction for the cell's size, mostly for the ions' polarisation beyond it. The motion and its forces are only those within the cell. By the forces that set off that motion, the phonons' mean energy is 82 meV, and so the Huang–Rhys factor is 12. That makes the band 0.66 eV wide at half its height in the cold, and 0.69 eV at 300 K. The two states' parabolas cross 2.0 eV up, which is the classical barrier to capture without light. Any error in DD-RSH-CAM's gap passes into these energies. The atoms' path between the two charges isn't known, so the phonons' energy, the Huang–Rhys factor and the barrier can't be trusted. This hybrid's light wasn't checked against measurement.", "Another form of this crystal is 2 meV per atom lower, so this one may be unstable to a distortion that this supercell can't hold."]}, "run_times": {"this_property": ["Our DFT code, r²SCAN DFPT permittivity and Born charges with their ground state (5 atoms, 250 k-points, further k-points of its own for the field's response): 17 s on 4 vCPUs (Intel Xeon).", "Our DFT code, RPA@r²SCAN dielectric matrix at one q-point with its ground state (5 atoms, 8 k-points, 582 empty bands, 150 eV screening cutoff): 5 s on 4 vCPUs (AMD EPYC).", "Our DFT code, DD-RSH-CAM single point (5 atoms, 128 k-points): 12 s on 16 vCPUs (AMD EPYC).", "Our DFT code, r²SCAN single point (5 atoms, 128 k-points): 5 s on 4 vCPUs (AMD EPYC).", "Our DFT code, HSE06 single point (5 atoms, 128 k-points): 11 s on 16 vCPUs (AMD EPYC).", "Our DFT code, r²SCAN single point with band energies (5 atoms, 250 k-points, bands at 4 k-points): 5 s on 4 vCPUs (AMD EPYC).", "Our DFT code, r²SCAN DFPT Γ-point phonons, permittivity and Born charges with their ground state (5 atoms, 250 k-points, further k-points of its own for the field's response): 31 s on 4 vCPUs (Intel Xeon).", "pydefect, finite-size charge corrections, 24 runs: 2 to 4 s each on 4 vCPUs, summing to 61 s.", "pydefect, finite-size charge corrections, 3 runs: 2 to 3 s each on 16 vCPUs (AMD EPYC), summing to 8 s.", "Our DFT code, DD-RSH-CAM single point of a supercell, 2 runs (1 k-point): 47 s (61 atoms) and 64 s (60 atoms) on 16 vCPUs (Intel Xeon).", "Our DFT code, DD-RSH-CAM further relaxation of a supercell's atoms, 4 runs (1 k-point): from 2.1 min (60 atoms, 4 steps) to 28 min (61 atoms, spin-polarised, 6 steps) on 16 vCPUs (Intel Xeon), summing to 53 min.", "Its runs, timed or not, include those on the perfect crystal, and the semilocal search for the defect's structures."]}}